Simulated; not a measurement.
{"formula": "C8H22I6N2Sn2", "space_group": "C2/c", "property": "electric field gradients and quadrupole couplings", "method": {"name": "r²SCAN+rVV10", "program": "dft", "known_error": "In our tests on 74 crystals, 83 quadrupole couplings of various elements lay typically 10% from the measured ones, and within 25% four times in five, though small ones can be far off."}, "notes": ["The gradients are for atoms at rest. Vzz is the tensor's principal value of largest size. A coupling is the size of eQVzz/h, for the isotope's tabulated quadrupole moment Q (Stone, IAEA, INDC(NDS)-0833, 2021). A site's number counts its element's sites in the structure's order.", "Spin–orbit coupling is left out, which can move the gradients at and beside Sn and I. In our tests it moved some heavy elements' by next to nothing, and Bi's in Bi₂Se₃ by over half.", "Our tests had no ²H, and no ¹⁴N in a molecule. Where water or a CH₃, NH₃ or NH₄ group turns, a measured coupling is an average, and can be far smaller.", "The remaining notes are on the crystal's structure and ground state.", "The gap in r²SCAN+rVV10 is typically 20 to 30% too narrow, by our tests.", "With spin–orbit coupling a gap in r²SCAN+rVV10 is usually too narrow, so it needn't be nearer the real one than the gap without."], "caution": "Some of these results are doubtful; see the notes after them.", "values": {"sites": {"N": {"Vzz_1e21_V_per_m2": 0.86, "asymmetry": 0.31, "isotope": "14N", "quadrupole_coupling_size_MHz": 0.426, "highest_NQR_line_MHz": 0.353}, "H1": {"Vzz_1e21_V_per_m2": 2.69, "asymmetry": 0.03, "isotope": "2H", "quadrupole_coupling_size_MHz": 0.186, "highest_NQR_line_MHz": 0.141}, "H2": {"Vzz_1e21_V_per_m2": 2.69, "asymmetry": 0.02, "isotope": "2H", "quadrupole_coupling_size_MHz": 0.186, "highest_NQR_line_MHz": 0.14}, "H3": {"Vzz_1e21_V_per_m2": 2.68, "asymmetry": 0.05, "isotope": "2H", "quadrupole_coupling_size_MHz": 0.186, "highest_NQR_line_MHz": 0.142}, "H4": {"Vzz_1e21_V_per_m2": 2.73, "asymmetry": 0.03, "isotope": "2H", "quadrupole_coupling_size_MHz": 0.189, "highest_NQR_line_MHz": 0.143}, "H5": {"Vzz_1e21_V_per_m2": 3.0, "asymmetry": 0.01, "isotope": "2H", "quadrupole_coupling_size_MHz": 0.208, "highest_NQR_line_MHz": 0.156}, "H6": {"Vzz_1e21_V_per_m2": 2.65, "asymmetry": 0.08, "isotope": "2H", "quadrupole_coupling_size_MHz": 0.183, "highest_NQR_line_MHz": 0.141}, "H7": {"Vzz_1e21_V_per_m2": 2.7, "asymmetry": 0.03, "isotope": "2H", "quadrupole_coupling_size_MHz": 0.187, "highest_NQR_line_MHz": 0.141}, "H8": {"Vzz_1e21_V_per_m2": 2.67, "asymmetry": 0.04, "isotope": "2H", "quadrupole_coupling_size_MHz": 0.184, "highest_NQR_line_MHz": 0.14}, "H9": {"Vzz_1e21_V_per_m2": 2.87, "asymmetry": 0.02, "isotope": "2H", "quadrupole_coupling_size_MHz": 0.199, "highest_NQR_line_MHz": 0.15}, "H10": {"Vzz_1e21_V_per_m2": 3.0, "asymmetry": 0.03, "isotope": "2H", "quadrupole_coupling_size_MHz": 0.207, "highest_NQR_line_MHz": 0.157}, "H11": {"Vzz_1e21_V_per_m2": 2.67, "asymmetry": 0.08, "isotope": "2H", "quadrupole_coupling_size_MHz": 0.184, "highest_NQR_line_MHz": 0.142}, "Sn": {"Vzz_1e21_V_per_m2": -7.64, "asymmetry": 0.19}, "C1": {"Vzz_1e21_V_per_m2": -0.5, "asymmetry": 0.61}, "C2": {"Vzz_1e21_V_per_m2": 0.45, "asymmetry": 0.97}, "C3": {"Vzz_1e21_V_per_m2": 0.87, "asymmetry": 0.65}, "C4": {"Vzz_1e21_V_per_m2": 4.57, "asymmetry": 0.13}, "I1": {"Vzz_1e21_V_per_m2": 19.0, "asymmetry": 0.48, "Vzz_axis": "at 89° to the line to its nearest atom, an H", "isotope": "127I", "quadrupole_coupling_size_MHz": 316, "highest_NQR_line_MHz": 91.0}, "I2": {"Vzz_1e21_V_per_m2": 22.3, "asymmetry": 0.66, "Vzz_axis": "at 33° to its shortest bond (to Sn)", "isotope": "127I", "quadrupole_coupling_size_MHz": 371, "highest_NQR_line_MHz": 104}, "I3": {"Vzz_1e21_V_per_m2": 39.8, "asymmetry": 0.1, "Vzz_axis": "towards a neighbouring Sn", "isotope": "127I", "quadrupole_coupling_size_MHz": 663, "highest_NQR_line_MHz": 198}, "I4": {"Vzz_1e21_V_per_m2": 16.2, "asymmetry": 0.8, "Vzz_axis": "at 80° to the line to its nearest atom, an H", "isotope": "127I", "quadrupole_coupling_size_MHz": 269, "highest_NQR_line_MHz": 73.5}}}, "structure": {"cell": {"a": 21.058, "b": 13.374, "c": 8.639, "beta": 109.21}, "sites": [["N", "8f", 0.1493, 0.2249, 0.185], ["H", "8f", 0.0274, 0.3974, 0.0497], ["H", "8f", 0.0501, 0.4392, 0.7094], ["H", "8f", 0.0501, 0.3336, 0.2375], ["H", "8f", 0.067, 0.4912, 0.3907], ["H", "8f", 0.1, 0.2075, 0.1694], ["H", "8f", 0.1261, 0.3172, 0.9782], ["H", "8f", 0.1426, 0.478, 0.136], ["H", "8f", 0.1646, 0.4118, 0.3204], ["H", "8f", 0.1691, 0.1676, 0.1349], ["H", "8f", 0.1744, 0.2266, 0.3093], ["H", "8f", 0.2087, 0.3302, 0.1189], ["Sn", "8f", 0.0982, 0.0835, 0.6298], ["C", "8f", 0.0374, 0.4914, 0.2598], ["C", "8f", 0.059, 0.4024, 0.1788], ["C", "8f", 0.1328, 0.4085, 0.1914], ["C", "8f", 0.1559, 0.3232, 0.1077], ["I", "4e", 0, 0.1148, 0.25], ["I", "4e", 0, 0.7911, 0.25], ["I", "8f", 0.1663, 0.2721, 0.6219], ["I", "8f", 0.2003, 0.0247, 0.9659]], "relaxed_in": "r²SCAN+rVV10", "starting_structure": "a measured one from the Crystallography Open Database"}, "ground_state": {"method": "r²SCAN+rVV10", "program": "dft", "energy_above_hull_meV_per_atom": 34, "magnetic_order": "none"}, "notes_on_the_results": {"notes": ["By Löwdin's projections, I1's p orbital along the axis of Vzz holds 1.68 electrons, and the two across it 1.85 each on average; I2's p orbital along the axis of Vzz holds 1.63 electrons, and the two across it 1.86 each on average; I3's p orbital along the axis of Vzz holds 1.58 electrons, and the two across it 1.92 each on average. These counts move charge from anions to cations, so they compare only between sites with like neighbours, and to about 0.03 electron. In our tests such counts followed large changes of a gradient, but not always those of about 10%.", "Where the asymmetry is near 1, Vzz's sign and axis say little.", "The remaining notes are on the crystal's structure and ground state.", "The ground state's band edges weren't searched for again with spin–orbit coupling, so its gap with that may be too wide."]}, "run_times": {"this_property": ["r²SCAN+rVV10 single point with electric field gradients (80 atoms, 36 k-points): 31 s on 16 vCPUs (AMD EPYC).", "r²SCAN+rVV10 single point (80 atoms, 36 k-points): 56 s on 16 vCPUs (AMD EPYC).", "Together these used 23 vCPU-minutes."]}}